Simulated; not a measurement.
{"formula": "CrMnB4", "space_group": "P6/mmm", "property": "magnetic moments under pressure", "method": {"name": "r²SCAN, from cells of slightly less and more volume with the shape and atoms relaxed, at 0 K", "program": "dft", "known_error": "In our tests of r²SCAN on three strongly magnetic metals, the net moment's fall with pressure was within 12% of the measured one in two of them, but three times too small in YFe₂, and in 29 crystals whose d ln m/d ln V was 1 or more, another meta-GGA found no magnetic order in half, and typically differed by a factor of two in the rest."}, "notes": ["r²SCAN can give V, Cr or Mn moments that are too large, or that the real metal lacks, and may then make it far too soft. In one test, on ten metals in which a third or more of the atoms were of those elements and had at least 1 μB, three bulk moduli were 24 to 43% below the measured ones, and the rest within 18%.", "The remaining notes are on the crystal's structure and ground state.", "r²SCAN puts the magnetic metals Cr, Fe and Co too low in energy beside many of their compounds, so one that has been made can seem unstable, most of all where that element is among its competing phases.", "r²SCAN can give a metal moments that are too large, or that the real one lacks, and can choose the wrong order."], "structure": {"cell": {"a": 3.01, "c": 6.021}, "sites": [["Cr", "1a", 0, 0, 0], ["Mn", "1b", 0, 0, 0.5], ["B", "4h", "1/3", "2/3", 0.2471]], "relaxed_in": "r²SCAN", "starting_structure": "a calculated one from the Open Quantum Materials Database"}, "values": {"log_moment_slope_with_log_volume": 1.35, "hydrostatic_bulk_modulus_GPa": 200}, "ground_state": {"method": "r²SCAN", "program": "dft", "energy_above_hull_meV_per_atom": 11, "magnetic_order": "ferrimagnetic"}, "notes_on_the_results": {"notes": ["With 2% less and more volume (steps of 0.02 in ln V), and the shape and atoms relaxed, in the same magnetic order, the pressure changes by +4.18 and −3.81 GPa, which is a bulk modulus of 200 GPa. Each 1% of volume changes a by 0.24% and c by 0.52%.", "The integral of the spin density's size, which is 0.99 μB per atom, changes by −2.71% when squeezed and by +2.69% when stretched, so d ln m/d ln V is 1.35. The net moment changes by −0.007 and +0.009 μB per formula unit."]}, "run_times": {"this_property": ["r²SCAN relaxation in a fixed cell, 5 runs (6 atoms, 2,048 k-points, spin-polarised): from 4 s (3 steps) to 9 s (1 step) on 16 vCPUs, summing to 36 s."]}}